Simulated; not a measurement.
{"material": "amorphous SiO₂/largely crystalline HfO₂ with an oxide layer of 75% Ti and 25% Sn", "family": "dipole layers between amorphous silica and largely crystalline hafnia", "design": {"dopant": "Sn", "codopant": "Ti", "share": 75}, "added_cations_1e14_per_cm2": {"Sn": 1.81, "Ti": 5.44}, "method": "Learned potentials made this structure. NEP89 quenched the two films, and PET-MAD relaxed them, and then, with every mass set to 25 u, melted the middle of the stack at 5000 K, held it at 3200 K for 4.5 ps, cooled it to 1400 K in 9 ps and then to 100 K, and relaxed it. r²SCAN at 500 eV (PAW, Γ point, dipole correction) then relaxed it for up to 12 steps, towards 0.12 eV/Å. Atoms tagged 0 stayed where the potentials put them, and those tagged 2 moved as one body. The undoped stacks' and crystalline oxides' values were calculated beforehand in the DFT code, with the same PAW files. A threshold shift is the vacuum step of a blank, which is the same stack with a layer of HfO₂, less this stack's.", "check_against_measurements": "This method missed its check: for six elements, differences between mean shifts were 0.32 V off, where 0.25 was allowed and predicting no change gives 0.44. That supports a large change's direction, and not its size. The other quantities are unchecked. No measured shift was compared for Sn. Measured with Ti alone, in other stacks: about +0.25 V for 1 nm of its oxide (Maeng et al., Applied Physics Letters 96, 082905, 2010).", "limits": "There is no silicon channel, gate metal or fixed charge, and the layer was put at the interface by hand. The potentials have no explicit long-range electrostatics. PET-MAD's energies favour large dipoles more than r²SCAN's do, so it probably exaggerates differences between layers. The slab's free faces can set its gap. The melt's height is fixed by an assumed volume for each oxide, which the added thickness mostly repeats.", "note": "This is one small glass. Its step scatters from glass to glass by 0.6 to 1.2 V, depending on the layer, so only the mean of many is a prediction. A state's shares are as the DFT code divides it among the atoms, and another division would give other shares.", "zero_of_the_shifts": "The blank only adds HfO₂ to HfO₂, which should shift nothing, yet its vacuum step lies 0.26 ± 0.05 V from that of the stack with no layer, for an unknown cause. So the zero of these shifts is unsure by about that much, and those from the blank were mostly more negative than the measured ones. This layer's mean shift is negative from the blank and positive from the stack with no layer, so the calculation doesn't show which way it moves a threshold.", "threshold_shift_of_all_cells_V": {"mean": -0.15, "standard_error": 0.065, "cells": 123, "mean_from_the_stack_with_no_layer": 0.126}, "r2SCAN": {"vacuum_step_hafnia_less_silica_eV": -2.058, "slab_gap_eV": 2.713, "highest_filled_state_shares": {"O": 0.95, "Si": 0.03, "Hf": 0.0, "Ti": 0.01, "Sn": 0.01}, "lowest_empty_state_shares": {"O": 0.45, "Si": 0.01, "Hf": 0.05, "Ti": 0.15, "Sn": 0.35}, "threshold_shift_V": 0.707, "largest_force_left_eV_per_angstrom": 0.149, "dopants": {"Sn": {"effective_coordination_number": 4.61, "oxygen_bond_angstrom": 1.985, "share_of_its_oxygens_on_Si": 0.5, "share_of_its_oxygens_on_Hf": 0.4}, "Ti": {"effective_coordination_number": 4.26, "oxygen_bond_angstrom": 1.863, "share_of_its_oxygens_on_Si": 0.31, "share_of_its_oxygens_on_Hf": 0.65}}, "Si_O_Si_bridges": 40, "oxygens_on_one_Si": 16, "O_O_bonds": 0}, "structure_from_the_learned_potentials": {"cell_angstrom": [10.5, 10.5, 29.0], "elements": "O O O O Si O O Si O Si O Si O O O O O Si Si O O Si Si Si O Si O O O Si O O O Si Si O O O Si O Si O O Si O Si O O Si O O O O O Si O O O O O O Si O Si Si O O O Si O O Si O O Hf O O O O O Hf O Hf Hf O O O Hf Hf O Hf Hf O O Hf Hf O O O O O O O O O Hf O O Hf Hf O O O O O O O Hf O O O Hf Hf Hf O Hf Hf O O O Hf O O O Hf O O O Hf O Hf O Hf O O Ti Ti Sn O O Sn Ti O O O O O O Ti O O O O Ti Ti O O O", "tags": "111010101100111010101010011111110101000001110000000000011001110011110001112212122212112122222111111122121221212212112121112111222212211221112122111111111111111111111111", "positions_angstrom": [[6.155, 0.29, 14.351], [7.84, 8.301, 9.76], [0.973, 7.997, 11.95], [5.884, 2.443, 5.566], [1.163, 1.808, 11.674], [0.564, 1.267, 5.481], [7.212, 2.736, 17.255], [8.22, 1.629, 8.366], [8.713, 5.933, 9.423], [3.872, 5.564, 10.63], [4.979, 0.571, 7.331], [3.121, 4.092, 7.748], [6.671, 9.012, 12.08], [0.472, 9.415, 9.799], [1.144, 6.921, 9.586], [8.508, 2.124, 5.326], [9.188, 9.25, 11.862], [9.2, 8.319, 5.943], [1.499, 8.405, 9.04], [8.0, 7.351, 5.337], [5.667, 0.626, 10.011], [5.835, 0.018, 8.584], [7.904, 8.283, 11.383], [1.862, 1.843, 8.843], [3.276, 1.653, 5.697], [4.353, 7.99, 9.024], [8.294, 2.03, 9.906], [3.429, 4.819, 9.22], [8.106, 6.74, 11.834], [1.116, 6.558, 11.17], [8.231, 4.081, 11.431], [10.118, 9.997, 14.87], [7.012, 6.582, 7.614], [8.823, 5.511, 11.01], [3.934, 6.487, 6.235], [3.019, 8.828, 9.424], [9.583, 1.3, 7.563], [5.411, 6.386, 5.541], [4.66, 1.943, 6.515], [0.157, 7.94, 5.294], [6.974, 6.236, 6.013], [0.867, 0.229, 12.043], [3.283, 1.736, 9.554], [7.685, 2.513, 11.358], [1.915, 0.639, 7.751], [9.534, 1.0, 5.959], [1.792, 3.168, 7.88], [2.84, 7.321, 5.376], [8.152, 7.243, 8.574], [7.395, 0.229, 8.178], [2.162, 9.77, 5.49], [4.149, 7.168, 7.677], [7.429, 4.682, 5.694], [3.195, 5.057, 6.46], [1.643, 8.293, 5.873], [6.074, 2.66, 11.55], [4.64, 6.947, 10.211], [9.048, 9.944, 5.692], [7.467, 2.858, 7.608], [5.744, 5.981, 14.63], [4.842, 4.908, 11.722], [7.351, 2.042, 18.718], [4.41, 3.12, 7.605], [1.981, 0.748, 6.106], [3.217, 7.956, 15.051], [0.79, 1.947, 10.076], [5.572, 8.935, 8.664], [10.392, 5.56, 11.453], [7.337, 3.072, 6.0], [9.196, 7.953, 7.546], [1.437, 8.235, 7.47], [0.274, 9.372, 11.426], [4.118, 3.352, 19.837], [0.404, 8.694, 20.12], [2.179, 0.541, 23.278], [0.427, 6.94, 23.703], [6.173, 3.348, 14.28], [2.183, 9.788, 21.694], [2.371, 6.627, 14.669], [5.68, 9.795, 21.691], [9.178, 0.542, 23.276], [5.68, 7.268, 21.891], [9.359, 9.84, 19.483], [5.679, 0.545, 23.275], [4.567, 1.924, 16.653], [1.97, 3.082, 18.31], [5.679, 2.018, 21.885], [6.212, 1.946, 15.573], [7.43, 8.382, 22.174], [7.43, 4.5, 23.648], [5.679, 5.794, 23.279], [0.431, 3.127, 22.176], [3.931, 4.499, 23.651], [10.481, 6.706, 16.005], [9.247, 8.269, 16.038], [8.391, 0.061, 13.916], [2.073, 1.554, 14.832], [5.443, 8.16, 18.174], [2.703, 2.305, 12.067], [9.56, 3.793, 18.069], [0.429, 4.497, 23.648], [9.18, 7.263, 21.882], [0.524, 0.698, 19.676], [7.432, 6.942, 23.701], [7.506, 9.027, 19.991], [7.43, 3.132, 22.174], [2.179, 7.26, 21.888], [0.49, 5.946, 19.582], [3.928, 8.38, 22.178], [9.305, 4.989, 19.641], [7.43, 9.75, 23.649], [0.428, 9.747, 23.645], [7.48, 5.812, 19.735], [2.18, 2.01, 21.887], [3.866, 0.429, 19.678], [3.858, 8.506, 20.083], [3.927, 6.94, 23.706], [5.728, 4.893, 19.548], [9.181, 2.014, 21.887], [2.409, 5.719, 17.588], [7.872, 8.77, 14.668], [2.117, 4.793, 19.461], [3.929, 3.131, 22.176], [6.045, 6.754, 16.452], [8.212, 1.421, 15.33], [2.113, 9.787, 19.51], [2.179, 5.791, 23.28], [5.679, 4.546, 21.693], [3.929, 1.69, 23.702], [3.931, 9.749, 23.651], [3.66, 1.905, 18.358], [7.428, 1.692, 23.7], [9.177, 9.791, 21.691], [6.182, 0.912, 18.77], [5.594, 9.622, 19.549], [9.18, 4.54, 21.69], [0.429, 1.689, 23.706], [3.88, 5.934, 19.677], [1.185, 0.235, 15.957], [8.767, 1.306, 18.996], [9.179, 5.793, 23.274], [7.873, 7.186, 16.914], [0.43, 8.377, 22.173], [2.182, 4.539, 21.695], [0.465, 2.75, 12.782], [0.24, 2.208, 18.594], [5.34, 9.595, 13.208], [9.206, 3.265, 15.999], [9.781, 9.415, 17.58], [8.256, 1.474, 12.449], [4.432, 1.648, 11.134], [1.462, 5.748, 15.955], [2.199, 0.505, 17.755], [3.51, 4.046, 14.074], [5.583, 5.273, 17.612], [2.511, 5.85, 11.494], [7.181, 3.208, 19.886], [4.222, 0.072, 12.315], [5.121, 4.653, 13.577], [10.496, 1.779, 16.807], [4.088, 7.497, 16.359], [1.004, 4.12, 15.253], [2.27, 9.188, 15.396], [3.661, 7.32, 18.316], [1.933, 3.089, 13.972], [2.249, 8.329, 18.152], [4.31, 8.31, 13.923], [0.34, 3.43, 20.144]]}, "structure_after_r2SCAN": {"cell_angstrom": [10.5, 10.5, 29.0], "elements": "O O O O Si O O Si O Si O Si O O O O O Si Si O O Si Si Si O Si O O O Si O O O Si Si O O O Si O Si O O Si O Si O O Si O O O O O Si O O O O O O Si O Si Si O O O Si O O Si O O Hf O O O O O Hf O Hf Hf O O O Hf Hf O Hf Hf O O Hf Hf O O O O O O O O O Hf O O Hf Hf O O O O O O O Hf O O O Hf Hf Hf O Hf Hf O O O Hf O O O Hf O O O Hf O Hf O Hf O O Ti Ti Sn O O Sn Ti O O O O O O Ti O O O O Ti Ti O O O", "tags": "111010101100111010101010011111110101000001110000000000011001110011110001112212122212112122222111111122121221212212112121112111222212211221112122111111111111111111111111", "positions_angstrom": [[6.401, 0.298, 14.424], [7.864, 8.337, 9.744], [0.906, 8.012, 11.957], [5.884, 2.443, 5.566], [1.144, 1.795, 11.624], [0.564, 1.267, 5.481], [7.437, 2.597, 17.067], [8.22, 1.629, 8.366], [8.701, 5.954, 9.453], [3.808, 5.565, 10.622], [4.979, 0.571, 7.331], [3.121, 4.092, 7.748], [6.678, 9.122, 12.01], [0.474, 9.43, 9.775], [1.05, 6.929, 9.582], [8.508, 2.124, 5.326], [9.184, 9.357, 11.847], [9.2, 8.319, 5.943], [1.492, 8.39, 9.031], [8.0, 7.351, 5.337], [5.605, 0.576, 10.035], [5.835, 0.018, 8.584], [7.915, 8.349, 11.352], [1.862, 1.843, 8.843], [3.276, 1.653, 5.697], [4.367, 7.959, 9.036], [8.379, 2.104, 9.87], [3.388, 4.805, 9.237], [8.118, 6.822, 11.849], [1.059, 6.584, 11.161], [8.219, 4.135, 11.469], [10.158, 10.133, 14.766], [7.012, 6.582, 7.614], [8.805, 5.557, 11.036], [3.934, 6.487, 6.235], [3.011, 8.75, 9.482], [9.583, 1.3, 7.563], [5.411, 6.386, 5.541], [4.66, 1.943, 6.515], [0.157, 7.94, 5.294], [6.974, 6.236, 6.013], [0.935, 0.213, 12.024], [3.255, 1.756, 9.603], [7.646, 2.602, 11.235], [1.915, 0.639, 7.751], [9.534, 1.0, 5.959], [1.792, 3.168, 7.88], [2.84, 7.321, 5.376], [8.152, 7.243, 8.574], [7.395, 0.229, 8.178], [2.162, 9.77, 5.49], [4.149, 7.168, 7.677], [7.429, 4.682, 5.694], [3.195, 5.057, 6.46], [1.643, 8.293, 5.873], [6.053, 2.859, 11.225], [4.674, 6.888, 10.217], [9.048, 9.944, 5.692], [7.467, 2.858, 7.608], [5.669, 5.882, 14.582], [4.62, 4.834, 11.82], [7.482, 1.949, 18.581], [4.41, 3.12, 7.605], [1.981, 0.748, 6.106], [3.296, 7.986, 14.923], [0.766, 1.936, 10.05], [5.568, 8.929, 8.688], [10.367, 5.571, 11.506], [7.337, 3.072, 6.0], [9.196, 7.953, 7.546], [1.437, 8.235, 7.47], [0.283, 9.394, 11.386], [4.244, 3.251, 19.693], [0.437, 8.598, 19.927], [2.211, 0.437, 23.107], [0.458, 6.836, 23.532], [5.564, 3.199, 14.053], [2.214, 9.684, 21.523], [2.394, 6.737, 14.474], [5.712, 9.691, 21.52], [9.21, 0.438, 23.105], [5.711, 7.164, 21.72], [9.381, 9.734, 19.35], [5.711, 0.441, 23.104], [4.706, 1.829, 16.586], [2.054, 3.066, 18.178], [5.711, 1.914, 21.714], [6.242, 2.018, 15.4], [7.462, 8.278, 22.003], [7.462, 4.396, 23.476], [5.711, 5.691, 23.108], [0.462, 3.024, 22.005], [3.962, 4.395, 23.48], [10.613, 6.747, 15.719], [9.278, 8.224, 15.842], [8.49, 0.143, 13.721], [1.997, 1.597, 14.868], [5.506, 8.015, 18.039], [2.634, 2.371, 12.109], [9.608, 4.084, 17.707], [0.461, 4.394, 23.477], [9.212, 7.159, 21.711], [0.584, 0.583, 19.74], [7.464, 6.838, 23.53], [7.551, 8.914, 19.813], [7.462, 3.028, 22.003], [2.211, 7.157, 21.717], [0.45, 5.894, 19.508], [3.96, 8.276, 22.007], [9.254, 4.926, 19.472], [7.461, 9.646, 23.478], [0.46, 9.643, 23.474], [7.471, 5.795, 19.6], [2.211, 1.907, 21.716], [3.948, 0.334, 19.465], [3.883, 8.412, 19.896], [3.959, 6.836, 23.535], [5.73, 4.852, 19.422], [9.212, 1.91, 21.716], [2.298, 5.701, 17.343], [8.006, 8.816, 14.446], [2.048, 4.789, 19.291], [3.96, 3.027, 22.005], [6.071, 6.645, 16.39], [8.346, 1.994, 14.814], [2.161, 9.7, 19.41], [2.211, 5.687, 23.109], [5.71, 4.442, 21.522], [3.96, 1.587, 23.531], [3.962, 9.645, 23.48], [3.744, 1.885, 18.26], [7.46, 1.588, 23.529], [9.209, 9.687, 21.52], [6.345, 0.805, 18.653], [5.655, 9.527, 19.391], [9.212, 4.436, 21.519], [0.461, 1.585, 23.535], [3.851, 5.848, 19.428], [1.207, 0.153, 15.909], [8.915, 1.257, 18.878], [9.211, 5.69, 23.103], [7.946, 7.057, 16.647], [0.462, 8.273, 22.002], [2.213, 4.436, 21.524], [0.304, 2.646, 12.715], [0.488, 1.966, 18.576], [5.442, 9.692, 13.215], [9.391, 3.09, 16.053], [9.8, 9.365, 17.409], [8.052, 1.45, 12.285], [4.459, 1.743, 11.112], [1.496, 5.656, 15.663], [2.068, 0.609, 17.784], [2.98, 4.306, 14.356], [5.694, 5.071, 17.447], [2.467, 5.919, 11.48], [7.299, 3.173, 19.676], [4.342, 0.329, 12.514], [4.686, 4.713, 13.656], [10.476, 1.641, 16.792], [4.118, 7.432, 16.229], [0.474, 4.024, 15.12], [2.444, 9.28, 15.292], [3.639, 7.295, 18.137], [1.71, 3.038, 13.912], [2.284, 8.375, 17.926], [4.445, 8.34, 13.846], [0.322, 3.325, 19.909]]}, "run_times": ["melt and quench of 2 cells with the learned potential PET-MAD, 64 runs (168 atoms): 2,200 to 5,316 s each on 4 vCPUs (AMD EPYC, Intel Xeon).", "r²SCAN relaxation, 128 runs (168 atoms): 105 to 1,274 s each on 16 vCPUs (AMD EPYC, Intel Xeon).", "HSE06 single point, 4 runs (168 atoms): 670 to 1,073 s each on 16 vCPUs (AMD EPYC, Intel Xeon)."]}